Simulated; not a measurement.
{"formula": "Na2BiAsSe4", "space_group": "P2/m", "property": "relaxed structure and formation energy", "method": {"name": "r²SCAN+rVV10", "program": "dft"}, "notes": ["A learned potential took the relaxation's first steps, and DFT finished it. No distortion of lower symmetry was looked for, except any that an order of spins or orbitals brings, so the crystal may be unstable against one.", "The values with spin–orbit coupling rest on a further run, with no atom moved. All the others leave it out. In our tests on four compounds of Pb, formation energies lay 0.12 eV per atom below measured enthalpies on average without the coupling, and 0.03 below with it.", "The hull is built from a list of measured and predicted phases of these elements, in the same method. Most of those were relaxed by a learned potential and then loosely by DFT, which in a few left the potential's cell as it was.", "Without spin–orbit coupling, which lowers free atoms of Tl, Pb, Bi and Po, the cohesive energy is too high.", "A label such as Na1 counts that element's sites, in the structure's order.", "Our list of phases has no other structure of this formula, so none was compared.", "With spin–orbit coupling a gap in r²SCAN+rVV10 is usually too narrow, so it needn't be nearer the real one than the gap without."], "caution": "Some of these results are doubtful; see the notes after them.", "structure": {"cell": {"a": 7.026, "b": 4.039, "c": 7.328, "beta": 108.53}, "sites": [["Na", "1a", 0, 0, 0], ["Na", "1e", 0.5, 0.5, 0], ["Bi", "1f", 0, 0.5, 0.5], ["As", "1g", 0.5, 0, 0.5], ["Se", "2m", 0.2641, 0, 0.7359], ["Se", "2n", 0.2759, 0.5, 0.2753]], "relaxed_in": "r²SCAN+rVV10", "before_relaxation": {"source": "a calculated one from the Alexandria database", "space_group": "P2/m", "cell": {"a": 7.112, "b": 4.092, "c": 7.468, "beta": 108.44}, "sites": [["Na", "1a", 0, 0, 0], ["Na", "1e", 0.5, 0.5, 0], ["Bi", "1f", 0, 0.5, 0.5], ["As", "1g", 0.5, 0, 0.5], ["Se", "2m", 0.2633, 0, 0.7321], ["Se", "2n", 0.2777, 0.5, 0.279]]}}, "values": {"formation_energy_eV_per_atom": -0.7, "energy_above_hull_meV_per_atom": 49, "cohesive_energy_eV_per_atom": 3.04, "band_gap_eV": 0.96, "gap_is_direct": false, "least_direct_gap_eV": 1.37, "density_g_per_cm3": 5.44, "volume_Å3_per_atom": 24.64, "magnetic_order": "none", "formation_energy_with_spin_orbit_eV_per_atom": -0.661, "band_gap_with_spin_orbit_eV": 0.81, "least_direct_gap_with_spin_orbit_eV": 1.19, "dimensions_of_bonding": 3, "is_polar": false, "nearest_neighbours_Å": {"As–Se": 2.75, "Bi–Se": 2.91, "Na–Se": 2.92}, "neighbours": {"Na1": "6 Se (4 at 3.07 and 2 at 3.08 Å) [NaSe₆ octahedron, angles 82 to 98°]", "Na2": "6 Se (4 at 2.92 and 2 at 2.93 Å) [NaSe₆ octahedron, angles 82 to 98°]", "Bi": "6 Se (4 at 2.91 and 2 at 2.92 Å) [BiSe₆ octahedron, angles 86 to 94°]", "As": "6 Se (2 at 2.75 and 4 at 2.76 Å) [AsSe₆ octahedron, angles 86 to 94°]", "Se1": "1 As at 2.75 Å, 2 Bi at 2.91 Å and 3 Na (2 at 2.92 and 1 at 3.08 Å)", "Se2": "2 As at 2.76 Å, 1 Bi at 2.92 Å and 3 Na (1 at 2.93 and 2 at 3.07 Å)"}, "lowest_mixture_of_other_formulas": [{"formula": "NaAsSe2", "space_group": "Pc", "share_of_atoms": 0.5, "formation_energy_eV_per_atom": -0.64, "structure_is_from": "the Materials Project"}, {"formula": "NaBiSe2", "space_group": "R-3m", "share_of_atoms": 0.5, "formation_energy_eV_per_atom": -0.859, "structure_is_from": "the Materials Project"}], "energy_above_that_mixture_meV_per_atom": 49}, "notes_on_the_results": {"notes": ["Through its 6 Se, Na1 shares edges with 6 Na, 4 Bi and 2 As, and corners with 6 As. Through its 6 Se, Na2 shares edges with 6 Na, 2 Bi and 4 As, and corners with 6 Bi. Through its 6 Se, Bi shares edges with 6 Na, 2 Bi and 4 As, and corners with 6 Na. Through its 6 Se, As shares edges with 6 Na, 4 Bi and 2 As, and corners with 6 Na.", "The formation energy is relative to bcc Na, rhombohedral Bi, grey As and trigonal Se.", "No moments survive from a start with parallel spins.", "The band gap is indirect, from a point near k = (0.48, 0.13, −0.02) to the zone-boundary point k = (0, 0, 0.5). The least direct gap lies at the zone-boundary point k = (0, 0, 0.5). Here k is in the reciprocal axes of the conventional cell.", "Spin–orbit coupling narrows the gap in r²SCAN+rVV10 little, if at all. In our tests on such compounds of Pb, Bi or Po, that gap was typically 20 to 30% narrower than HSE06's, which may itself be too wide."], "on_the_method": {"known_error": "On compounds with a large volume per atom in our tests, it missed measured formation enthalpies by 0.06 eV per atom and volumes by 1.7% on average. Its competing phases and elements may have used any of our builds. Put on one zero, their energies agreed within 0.13 meV per atom in nine of ten, but about one magnetic run in fifty ended in another state."}}, "run_times": {"relaxation_and_ground_state": ["The learned potential PET-MAD, first guess at the structure, which DFT may not use (8 atoms): 9 s on 4 vCPUs (AMD EPYC).", "r²SCAN+rVV10 single point, 3 runs (8 atoms): from 9 s (32 k-points) to 49 s (200 k-points) on 4 vCPUs (Intel Xeon), summing to 81 s.", "r²SCAN+rVV10 relaxation (8 atoms, 50 k-points, 5 steps): 15 s on 4 vCPUs (Intel Xeon).", "r²SCAN+rVV10 single point with band energies (8 atoms, 50 k-points, bands at 116 k-points): 10 s on 16 vCPUs (Intel Xeon).", "r²SCAN+rVV10 single point with band energies, 2 runs (8 atoms, 50 k-points): 13 s (bands at 26 k-points) and 18 s (bands at 58 k-points) on 4 vCPUs (Intel Xeon).", "r²SCAN+rVV10+SOC single point with band energies, 2 runs (8 atoms, 32 k-points): 4 s (bands at 15 k-points) and 15 s (with a search for the band edges over many further k-points) on 16 vCPUs.", "Together these used 17 vCPU-minutes."]}}